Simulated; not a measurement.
{"formula": "Mg2As2O7", "space_group": "C2/m", "property": "phonon spectrum", "method": {"name": "harmonic phonons by finite displacements in r²SCAN", "program": "Our DFT code for the forces and phonopy 4.13 for the interpolation, with our own scripts for the force constants and sums", "known_error": "In our tests of r²SCAN, 11 of 136 crystals with a measured structure had an imaginary mode, and in 7 crystals whose lowest mode was at 20i to 73i cm⁻¹, VASP's lay within 9 cm⁻¹ of it."}, "notes": ["The force constants are from frozen waves at 9 distinct wavevectors, on a superlattice that is at least 13 Å across.", "The LO–TO splitting is from Born charges and ε∞ found by perturbation theory in our DFT code with r²SCAN.", "The optical frequencies at Γ are without the shift of the longitudinal modes.", "The zone's boundary is listed only where a wave doubles the cell.", "The dispersion's lines are in the reciprocal axes of the conventional cell, and run from Γ up to the wave that doubles the primitive cell. A point with * is interpolated, which is least sure for the lowest branches, and can make a real mode imaginary. At ζ = 0 the longitudinal modes have their shift for that direction.", "A negative frequency is an imaginary one.", "Wavevectors q are in the reciprocal axes of the conventional cell. After ≡ comes the shortest equivalent one.", "The remaining notes are on the crystal's structure and ground state.", "The gap in r²SCAN is typically 20 to 30% too narrow, by our tests."], "caution": "Some of these results are doubtful; see the notes after them.", "values": {"has_imaginary_modes": true, "most_imaginary_frequency_cm-1": -83, "most_imaginary_at": "Γ", "highest_frequency_cm-1": 1079, "optical_frequencies_at_gamma_cm-1": [-83, -44, 148, 212, 212, 213, 219, 236, 251, 308, 316, 330, 339, 340, 355, 380, 390, 397, 404, 430, 449, 490, 507, 815, 843, 848, 869, 893, 902, 1006], "highest_longitudinal_frequency_at_gamma_cm-1": 1078, "frequencies_at_zone_boundary_cm-1": {"q = (1/2, 1/2, 1/2)": [-74, -53, 106, 139, 140, 176, 180, 190, 219, 242, 245, 263, 276, 310, 312, 318, 352, 358, 374, 389, 397, 439, 459, 473, 500, 505, 802, 848, 849, 892, 903, 923, 1030], "q = (0, 0, 1/2)": [-67, -47, 112, 129, 132, 176, 178, 199, 208, 257, 259, 273, 289, 294, 316, 325, 345, 353, 368, 371, 407, 420, 442, 476, 485, 523, 840, 849, 852, 863, 895, 940, 1021], "q = (1, 0, 1/2) ≡ (0, 1, 1/2)": [-67, -65, 122, 127, 155, 158, 160, 170, 186, 207, 249, 275, 289, 314, 322, 330, 331, 361, 370, 397, 409, 426, 445, 446, 488, 539, 820, 838, 856, 885, 901, 918, 1012], "q = (1/2, 1/2, 0)": [-64, -32, 91, 106, 137, 156, 179, 184, 203, 254, 264, 273, 286, 291, 337, 337, 361, 370, 379, 383, 384, 402, 444, 472, 510, 543, 820, 846, 870, 888, 902, 905, 1048], "q = (1, 0, 0) ≡ (0, 1, 0)": [-39, 36, 106, 146, 148, 161, 175, 201, 216, 247, 252, 279, 281, 292, 315, 328, 333, 358, 361, 393, 394, 409, 426, 453, 524, 538, 826, 846, 864, 869, 894, 940, 1019]}, "dispersion_cm-1": {"(ζ, 0, 0)": {"ζ = 0": [-83, 0, 0, 0, 44, 148, 211, 212, 213, 219, 236, 278, 308, 330, 339, 340, 349, 355, 386, 390, 397, 405, 449, 490, 507, 559, 827, 848, 869, 877, 893, 902, 1066], "ζ = 1/2*": [-53, -42, 88, 109, 129, 152, 181, 189, 205, 216, 262, 270, 313, 320, 336, 337, 342, 360, 370, 386, 401, 407, 441, 471, 515, 546, 824, 848, 867, 877, 889, 921, 1052], "ζ = 1": [-39, 36, 106, 146, 148, 161, 175, 201, 216, 247, 252, 279, 281, 292, 315, 328, 333, 358, 361, 393, 394, 409, 426, 453, 524, 538, 826, 846, 864, 869, 894, 940, 1019]}, "(0, ζ, 0)": {"ζ = 0": [-66, -44, 0, 0, 0, 148, 211, 212, 213, 230, 236, 251, 308, 316, 330, 339, 342, 355, 380, 397, 405, 430, 438, 449, 507, 529, 815, 843, 869, 893, 902, 942, 1006], "ζ = 1/2*": [-44, -40, 68, 90, 127, 155, 198, 200, 217, 247, 253, 256, 277, 306, 321, 341, 348, 352, 371, 388, 401, 420, 435, 443, 524, 530, 820, 844, 867, 887, 894, 941, 1013], "ζ = 1": [-39, 36, 106, 146, 148, 161, 175, 201, 216, 247, 252, 279, 281, 292, 315, 328, 333, 358, 361, 393, 394, 409, 426, 453, 524, 538, 826, 846, 864, 869, 894, 940, 1019]}, "(0, 0, ζ)": {"ζ = 0": [-83, -32, 0, 0, 0, 148, 211, 213, 213, 219, 236, 294, 308, 330, 339, 340, 355, 361, 390, 397, 404, 405, 449, 450, 490, 507, 815, 848, 869, 893, 902, 928, 1019], "ζ = 1/4*": [-77, -42, 68, 78, 129, 142, 192, 198, 214, 236, 250, 283, 296, 312, 321, 346, 353, 366, 376, 378, 404, 421, 439, 458, 490, 517, 824, 849, 859, 882, 900, 935, 1019], "ζ = 1/2": [-67, -47, 112, 129, 132, 176, 178, 199, 208, 257, 259, 273, 289, 294, 316, 325, 345, 353, 368, 371, 407, 420, 442, 476, 485, 523, 840, 849, 852, 863, 895, 940, 1021]}}, "density_of_states": {"bin_width_cm-1": 100, "percent_of_modes": [3, 16, 15, 22, 12, 5, 0, 0, 13, 5, 3], "percent_imaginary": 5.8}, "mean_frequency_cm-1": null, "zero_point_energy_meV_per_atom": null, "vibrational_entropy_J_per_K_mol_atoms": null, "isochoric_heat_capacity_J_per_K_mol_atoms": null}, "measured": ["Measured: highest zone-centre phonon 1006 cm⁻¹ (powder, highest infrared absorption maximum)."], "structure": {"cell": {"a": 6.564, "b": 8.528, "c": 4.773, "beta": 103.41}, "sites": [["Mg", "4g", 0, 0.3109, 0], ["As", "4i", 0.2344, 0, 0.4014], ["O", "2c", 0, 0, 0.5], ["O", "4i", 0.4025, 0, 0.7255], ["O", "8j", 0.2338, 0.1639, 0.2093]], "relaxed_in": "r²SCAN", "starting_structure": "a measured one from the Crystallography Open Database"}, "ground_state": {"method": "r²SCAN", "program": "our DFT code", "energy_above_hull_meV_per_atom": 0, "magnetic_order": "none"}, "notes_on_the_results": {"notes": ["There are imaginary modes at 9 of the 9 wavevectors that were calculated. The lowest calculated mode is 83i cm⁻¹ at Γ. It has 95% of its kinetic energy on O, and moves the atoms mostly along b. O moves furthest. So the crystal would distort at 0 K, unless zero-point motion prevents it. Heat can make such a structure stable, which harmonic phonons can't show.", "The sums over the modes don't count as values, since they need every mode to be real. With every imaginary mode, which is 5.8% of all, taken as a real one of the same size, the sums over the zone give a mean frequency of 414 cm⁻¹, a zero-point energy of 77.1 meV per atom, and at 298 K an entropy of 18.8 and a heat capacity of 17.8 J/(K·mol of atoms). The lowest gap in the spectrum runs from 562 to 800 cm⁻¹."]}, "run_times": {"this_property": ["Our DFT code, r²SCAN single point, 23 runs (11 atoms, 128 k-points): 14 to 18 s each on 4 vCPUs (AMD EPYC), summing to 6.2 min.", "Our DFT code, r²SCAN single point, 104 runs: from 7 s (22 atoms, 64 k-points) to 28 s (44 atoms, 32 k-points) on 16 vCPUs (AMD EPYC), summing to 24 min.", "Our DFT code, r²SCAN DFPT permittivity and Born charges with their ground state (11 atoms, 80 k-points, further k-points of its own for the field's response): 31 s on 4 vCPUs (Intel Xeon Platinum 8488C).", "phonopy, phonon spectrum and thermal properties from given force constants (11 atoms): 10 s on 4 vCPUs (Intel Xeon).", "phonopy, phonon density of states from given force constants (11 atoms): 4 s on 4 vCPUs (Intel Xeon).", "phonopy, phonon dispersion from given force constants (11 atoms): 1 s on 4 vCPUs (Intel Xeon).", "Together these used 6.9 vCPU-hours."]}}